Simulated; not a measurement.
{"formula": "MgPdIr2O6", "space_group": "Cmmm", "property": "orbital make-up of the electronic states", "method": {"name": "r²SCAN, with Löwdin's projections of the states", "program": "our DFT code", "known_error": "In our tests on 61 crystals, our DFT code and VASP agreed within 0.05 eV on a centre and 1 point on a share nine times in ten, but another choice of orbitals often changes a share by 10 to 60% of itself, and typically moves a centre by 0.1 eV, or by 0.3 for an early metal's d and 0.7 for a metal's p."}, "notes": ["Our DFT code projects the states on free atoms' orbitals, made orthogonal by Löwdin's method, and our own script averages over energy, so counts and shares are approximate.", "A shell's centre is the mean energy of the middle 80% of its filled states, over all its element's atoms, and its marks are the means around their 10% and 90% points. Its count includes its share of the bonds, so a formally empty shell has one too.", "What a shell has below the lowest energy that is counted, as in the 2s bands of N, O and F, is left out, so its count can be short.", "Energies are from the Fermi level, and states are counted down to −12 eV. A shell may have gaps between its marks, so its centre is a mean and needn't be a level. Weight in a distant band can pull a mark far out, and the centre too.", "Densities of states are of both spins, and are converged to about 5%, except beside narrow peaks and in dips. Those at the Fermi level are averaged over about 0.1 eV, so beside a steep edge they take in its tail.", "The rest of the states lies in shells that aren't named, such as most elements' outer s, or in no orbital, as between the atoms. Most metals' empty p shells aren't projected on, so their neighbours' counts and shares take in part of that weight.", "These states are calculated without spin–orbit coupling, which would split Ir 5d.", "The remaining notes are on the crystal's structure and ground state.", "Without a U, r²SCAN can turn an insulating oxide or halide with moments into a metal.", "The magnetic orders were compared without spin–orbit coupling, which is strong on Ir, and can change which is lowest.", "r²SCAN can give a metal moments that are too large, or that the real one lacks, and can choose the wrong order."], "caution": "The crystal's structure or ground state is in some doubt; see the notes after the results.", "structure": {"cell": {"a": 7.082, "b": 9.921, "c": 3.177}, "sites": [["Mg", "2a", 0, 0, 0], ["Pd", "2b", 0.5, 0, 0], ["Ir", "4f", 0.25, 0.25, 0.5], ["O", "4j", 0, 0.1515, 0.5], ["O", "8p", 0.2057, 0.3674, 0]], "relaxed_in": "r²SCAN", "starting_structure": "a calculated one from the Open Quantum Materials Database"}, "values": {"filled_shells": {"Pd 4d": {"electrons_per_atom": 8.5, "centre_eV": -2.66, "lower_mark_eV": -6.7, "upper_mark_eV": -0.9}, "Ir 5d": {"electrons_per_atom": 6.7, "centre_eV": -3.2, "lower_mark_eV": -7.5, "upper_mark_eV": -0.4}, "O 2p": {"electrons_per_atom": 5.0, "centre_eV": -4.86, "lower_mark_eV": -7.6, "upper_mark_eV": -1.5}}, "states_at_the_fermi_level_per_eV_per_atom": 0.41, "mean_states_per_eV_per_atom_in_ranges_from_the_fermi_level": {"−1.5 to 0 eV": 0.75, "−0.3 to 0 eV": 0.42, "0 to 0.3 eV": 0.37, "0 to 1.5 eV": 0.13}, "shares_at_the_fermi_level_percent": {"Ir 5d": 53, "O 2p": 31, "Pd 4d": 11, "the rest": 5}, "states_at_the_fermi_level_per_eV_per_atom_of_its_element": {"Pd 4d": 0.46, "Ir 5d": 1.09, "O 2p": 0.21}}, "ground_state": {"method": "r²SCAN", "program": "our DFT code", "energy_above_hull_meV_per_atom": 91, "magnetic_order": "ferromagnetic"}, "notes_on_the_results": {"notes": ["Within 1.5 eV of the Fermi level the density of states, per eV and atom and averaged over about 0.1 eV, is highest (1.09) at −0.50 eV. It stays above half of that from −2.12 to −0.23 eV, which reaches beyond those 1.5 eV. Within 1.5 eV of the Fermi level it is lowest (0.000) at +1.35 eV.", "The remaining notes are on the crystal's structure and ground state.", "Spin–orbit coupling takes the ground state's density of states at the Fermi level from 0.41 to 0.57 per eV per atom. So large a change may come from a sharp peak, and is then unreliable.", "Spin–orbit coupling takes the ground state's largest spin moment from 0.42 to 0.29 μB."]}, "run_times": {"this_property": ["Our DFT code, r²SCAN single point with density of states (10 atoms, 396 k-points, 3,024-point k-mesh for the density of states, spin-polarised): 44 s on 16 vCPUs (AMD EPYC)."]}}